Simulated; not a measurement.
{"series": "CCHCHCHC* → CHCHCHC* + C* on Ir(111)", "what_changes": "the layer that covers the face", "about": "These values are gathered from the members' own records, and the series may have further members that aren't given here. A pair of members is compared in the methods that have both. The methods disagree on it if two put it in opposite orders, each by more than any stated margin, and it's otherwise too close to tell if one is within that margin. Signs are counted likewise. A percentage is null where the mean size is within the margin. Agreement between methods doesn't show that they're right.", "quantities": [{"quantity": "the top above the reactants, in eV", "methods_and_checks": ["Plane-wave PAW DFT. rev-vdW-DF2 made the structures and vibrations, from starts that learned potentials proposed, and r²SCAN+rVV10, optB88-vdW and RPBE are single points on those structures. optB88-vdW is close kin to rev-vdW-DF2, so their agreement shows little. RPBE has no dispersion, so it binds large fragments too weakly, to the slab and to each other. A star marks what is adsorbed. Energies are electronic, with no zero-point energy unless they say so. PET-MAD ran with D3 dispersion. A covered cell keeps its whole layer, and no barrier to getting through that is counted. Against 15 barriers of small molecules on Ru, Rh, Ir and NiAl, derived from measurements (three are those of functionals that match molecular beams, one of them RPBE), the mean absolute error was 0.41 eV (46% of the mean size) in rev-vdW-DF2, 0.50 (55%) in r²SCAN+rVV10, 0.35 (39%) in optB88-vdW and 0.16 (18%) in RPBE. On average rev-vdW-DF2 put the 7 from the gas 0.56 eV (77%) too low, the 5 splittings on the surface 0.29 eV (31%) too low and the 3 recombinations 0.28 eV (22%) too high. In rev-vdW-DF2, 29 differences between them of over 0.2 eV (0.87 on average) were 58% off, and 86% had the right sign. So rev-vdW-DF2 missed our pass mark (0.2 eV and 25%, with differences under 50% off and 85% right in sign). RPBE met it. Trends between faces are barely tested. No measured case had a halogen, a precursor or a large ligand, or was on Mo or a silicide. That check is of clean faces. Among spectators only two values were checked, water's binding among O on Ru and CO's barrier to burning among O on Rh (with 0.44 of a layer, against the measured 0.5), and the mean absolute error was 0.18 eV (20% of the mean size) in rev-vdW-DF2, 0.33 (37%) in r²SCAN+rVV10, 0.18 (21%) in optB88-vdW and 0.27 (30%) in RPBE. These are too few for a pass."], "members": [{"member": "none", "rev-vdW-DF2": 1.66, "r²SCAN+rVV10": 1.64, "optB88-vdW": 1.67, "RPBE": 1.72}, {"member": "N*, 4 in the cell, or 3.9 a nm²", "note": "Its own record lists doubts. ", "rev-vdW-DF2": 1.88, "r²SCAN+rVV10": 1.89, "optB88-vdW": 1.86, "RPBE": 1.9}, {"member": "O*, 6 in the cell, or 5.8 a nm²", "note": "Its own record lists doubts.", "rev-vdW-DF2": 1.91, "r²SCAN+rVV10": 1.83, "optB88-vdW": 2.0, "RPBE": 2.16}], "agreement": {"margin": 0.05, "all methods but RPBE": {"on_each_member's_sign": {"agree": 3, "disagree": 0}, "on_each_pair's_order": {"agree": 2, "disagree": 1}}, "all methods": {"on_each_member's_sign": {"agree": 3, "disagree": 0}, "on_each_pair's_order": {"agree": 2, "disagree": 1}}, "r²SCAN+rVV10 against rev-vdW-DF2": {"on_each_member's_sign": {"agree": 3, "disagree": 0}, "on_each_pair's_order": {"agree": 2, "disagree": 0, "too_close_to_tell": 1}, "mean_difference": -0.03, "mean_absolute_difference_as_percent_of_the_mean_size": 2.0, "mean_absolute_difference_in_changes_between_members_as_percent_of_their_mean_size": 36.0}, "optB88-vdW against rev-vdW-DF2": {"on_each_member's_sign": {"agree": 3, "disagree": 0}, "on_each_pair's_order": {"agree": 2, "disagree": 0, "too_close_to_tell": 1}, "mean_difference": 0.0267, "mean_absolute_difference_as_percent_of_the_mean_size": 2.2, "mean_absolute_difference_in_changes_between_members_as_percent_of_their_mean_size": 44.0}, "RPBE against rev-vdW-DF2": {"on_each_member's_sign": {"agree": 3, "disagree": 0}, "on_each_pair's_order": {"agree": 2, "disagree": 0, "too_close_to_tell": 1}, "mean_difference": 0.11, "mean_absolute_difference_as_percent_of_the_mean_size": 6.1, "mean_absolute_difference_in_changes_between_members_as_percent_of_their_mean_size": 92.0}}}]}